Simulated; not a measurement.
{"formula": "Ba5Sb", "space_group": "C2/m", "property": "Mössbauer parameters", "of": {"nucleus": "121Sb"}, "method": {"name": "r²SCAN", "program": "dft", "known_error": "In our tests its isomer shifts missed 16 measured ones by 0.5 mm/s on average, and its quadrupole couplings missed 83 measured ones of various elements, three of them Sb's, by 10% in the median."}, "notes": ["The parameters are for atoms at rest. Velocities are for the γ ray of 37.13 keV. The coupling is eQVzz, for the ground level's tabulated quadrupole moment Q of −543 mb (Stone, IAEA, INDC(NDS)-0833, 2021).", "The hyperfine field rests on the calculated magnetic order, leaves out its orbital and dipolar parts, and isn't given as a value. At Sb in Pd₂MnSb it was 15% too large (Phys. Rev. C 13, OSTI 7362589).", "The isomer shift is against InSb, from the density at the nucleus by a straight line that is fitted to the measured shifts of 16 sites. In our tests that line put InSb itself at +0.47 mm/s, and not at zero. How well it ranks similar crystals hasn't been tested.", "Spin–orbit coupling is left out, which can move the gradients at and beside Sb. In our tests it moved some heavy elements' by next to nothing, and Bi's in Bi₂Se₃ by over half.", "The gradients are those of the magnetic state, whose order, uneven filling of the orbitals or slight distortion can give a site a gradient or an asymmetry that the structure's symmetry forbids."], "caution": "Some of these results are doubtful; see the notes after them.", "structure": {"cell": {"a": 15.456, "b": 4.514, "c": 11.147, "beta": 116.93}, "sites": [["Ba", "2a", 0, 0, 0], ["Ba", "4i", 0.3369, 0, 0.2329], ["Ba", "4i", 0.3793, 0, 0.6151], ["Sb", "2c", 0, 0, 0.5]], "relaxed_in": "r²SCAN", "starting_structure": "a calculated one from the Alexandria database"}, "values": {"sites": {"Sb": {"isomer_shift_mm_per_s": 0.86, "quadrupole_coupling_mm_per_s": 4.81, "Vzz_1e21_V_per_m2": -11.0, "asymmetry": 0.56, "Vzz_axis": "along b", "contact_hyperfine_field_T": null}}}, "ground_state": {"method": "r²SCAN", "program": "dft", "energy_above_hull_meV_per_atom": 82, "magnetic_order": "ferromagnetic"}, "notes_on_the_results": {"notes": ["At Sb, a coarser mesh of k-points changes the quadrupole coupling by 0.33 mm/s.", "At Sb the calculation gives a contact hyperfine field of +1.1 T, counted as positive along the crystal's net spin moment.", "By Löwdin's projections, Sb's valence shell holds 1.55 s and 3.92 p electrons, of which the p orbital along the axis of Vzz holds 1.33 electrons, and the two across it 1.30 each on average. These counts move charge from anions to cations, so they compare only between sites with like neighbours, and to about 0.03 electron. In our tests an imbalance of under 0.2 electron followed the gradient poorly. In a few test crystals an s electron was worth about −19 mm/s of shift, and a p electron +1.", "The remaining notes are on the crystal's structure and ground state.", "DFT often gives a metal weak moments that the real one lacks, so this one's may not be real."]}, "run_times": {"this_property": ["r²SCAN single point with electric field gradients, 2 runs (6 atoms, spin-polarised): 10 min (675 k-points) and 16 min (1,152 k-points) on 16 vCPUs (AMD EPYC).", "r²SCAN single point (6 atoms, 288 k-points, spin-polarised): 5.1 min on 16 vCPUs (AMD EPYC).", "Together these used 8.4 vCPU-hours."]}}